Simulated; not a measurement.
{"formula": "Mg3Pd4In2", "space_group": "P-3m1", "property": "relaxed structure and formation energy", "method": {"name": "r²SCAN", "program": "dft", "known_error": "On alloys and other crystals with few anions or none in our tests, it missed measured formation enthalpies by 0.05 eV per atom and volumes by 1.5% on average. Its competing phases and elements may have used any of our builds. Put on one zero, their energies agreed within 0.13 meV per atom in nine of ten, but about one magnetic run in fifty ended in another state."}, "notes": ["A learned potential took the relaxation's first steps, and DFT finished it. No distortion of lower symmetry was looked for, except any that an order of spins or orbitals brings, so the crystal may be unstable against one.", "The hull is built from a list of measured and predicted phases of these elements, in the same method. Most of those were relaxed by a learned potential and then loosely by DFT, which in a few left the potential's cell as it was.", "In our tests the cohesive energies of 22 transition metals missed by 0.4 eV per atom on average, and a compound carries its elements' errors in proportion.", "The states at the Fermi level are averaged over about 0.1 eV.", "A label such as Mg1 counts that element's sites, in the structure's order.", "The formation energy is relative to hcp Mg, fcc Pd (ferromagnetic in r²SCAN, unlike the real metal; the moments lower that metal by about 10 meV per Pd atom) and tetragonal In.", "Our list of phases has no other structure of this formula, so none was compared."], "structure": {"cell": {"a": 4.536, "c": 8.578}, "sites": [["Mg", "1a", 0, 0, 0], ["Mg", "2d", "1/3", "2/3", 0.4222], ["Pd", "2c", 0, 0, 0.3324], ["Pd", "2d", "1/3", "2/3", 0.1051], ["In", "2d", "1/3", "2/3", 0.7834]], "relaxed_in": "r²SCAN", "before_relaxation": {"source": "a calculated one from the Alexandria database", "space_group": "P-3m1", "cell": {"a": 4.56, "c": 8.713}, "sites": [["Mg", "1a", 0, 0, 0], ["Mg", "2d", "1/3", "2/3", 0.4225], ["Pd", "2c", 0, 0, 0.3344], ["Pd", "2d", "1/3", "2/3", 0.1052], ["In", "2d", "1/3", "2/3", 0.784]]}}, "values": {"formation_energy_eV_per_atom": -0.632, "energy_above_hull_meV_per_atom": 30, "cohesive_energy_eV_per_atom": 3.56, "band_gap_eV": 0.0, "states_at_fermi_level_per_eV_per_atom": 0.35, "unenhanced_sommerfeld_coefficient_mJ_per_K2_per_mol_of_atoms": 0.82, "density_g_per_cm3": 7.91, "volume_Å3_per_atom": 16.98, "magnetic_order": "none", "dimensions_of_bonding": 3, "is_polar": false, "nearest_neighbours_Å": {"Mg–Pd": 2.72, "Pd–In": 2.76}, "neighbours": {"Mg1": "8 Pd (6 at 2.77 and 2 at 2.85 Å) and 6 In at 3.21 Å", "Mg2": "4 Pd (1 at 2.72 and 3 at 2.73 Å), 3 Mg at 2.94 Å and 4 In (1 at 3.10 and 3 at 3.16 Å)", "Pd1": "4 Mg (3 at 2.73 and 1 at 2.85 Å), 3 In at 2.80 Å and 4 Pd (1 at 2.88 and 3 at 3.26 Å)", "Pd2": "4 Mg (1 at 2.72 and 3 at 2.77 Å), 4 In (1 at 2.76 and 3 at 2.79 Å) and 6 Pd (3 at 3.18 and 3 at 3.26 Å)", "In": "7 Pd (1 at 2.76, 3 at 2.79 and 3 at 2.80 Å) and 7 Mg (1 at 3.10, 3 at 3.16 and 3 at 3.21 Å)"}, "lowest_mixture_of_other_formulas": [{"formula": "MgPd2In2", "space_group": "P-3m1", "share_of_atoms": 0.556, "formation_energy_eV_per_atom": -0.617, "structure_is_from": "Alexandria"}, {"formula": "MgPd", "space_group": "Pm-3m", "share_of_atoms": 0.444, "formation_energy_eV_per_atom": -0.717, "structure_is_from": "the Materials Project"}], "energy_above_that_mixture_meV_per_atom": 30}, "notes_on_the_results": {"notes": ["The relaxed crystal is itself among the listed phases, one from Alexandria.", "No lower state came from starting with parallel spins."]}, "run_times": {"relaxation_and_ground_state": ["The learned potential PET-MAD, first guess at the structure, which DFT may not use (9 atoms): 17 s on 4 vCPUs (AMD EPYC).", "r²SCAN single point, 5 runs (9 atoms): from 9 s (243 k-points, light settings) to 31 s (726 k-points) on 4 vCPUs (Intel Xeon), summing to 86 s.", "r²SCAN relaxation, 2 runs (9 atoms): 5 s (726 k-points, 4 steps) and 6 s (320 k-points, 5 steps) on 16 vCPUs.", "r²SCAN single point with band energies (9 atoms, 375 k-points, bands at 208 k-points): 11 s on 16 vCPUs (Intel Xeon).", "Together these used 13 vCPU-minutes."]}}